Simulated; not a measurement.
{"formula": "BaH2I", "space_group": "Fmmm", "property": "spin–orbit splittings at the band edges", "method": {"name": "r²SCAN with spin–orbit coupling", "program": "dft", "known_error": "In our tests on 11 semiconductors with no atom heavier than tellurium, r²SCAN's split-off energies were typically 5% under the measured ones (in Carrier and Wei, arXiv:cond-mat/0403409), while its gaps are usually too narrow, and its spin splittings have had only one test against measurement (Sakano et al., arXiv:1205.3005)."}, "notes": ["The bands, and so the gap, were made self-consistent with spin–orbit coupling, with no atom moved.", "The crystal has an inversion, which with time reversal keeps every level twofold, so no band's spins are split.", "Coordinates of k are in the reciprocal axes of the conventional cell.", "The remaining notes are on the crystal's structure and ground state.", "The gap in r²SCAN+rVV10 is typically 20 to 30% too narrow, by our tests."], "values": {"r²SCAN_gap_without_the_coupling_eV": 3.42, "r²SCAN_gap_with_the_coupling_eV": 3.35, "valence_top_at": "near k = (0.2, 0.02, 0.99)", "conduction_bottom_at": "Γ", "valence_spin_splitting_meV": 0, "valence_spin_splitting_coefficient_α_eV_Å": 0, "conduction_spin_splitting_meV": 0, "conduction_spin_splitting_coefficient_α_eV_Å": 0}, "structure": {"cell": {"a": 6.484, "b": 6.503, "c": 19.403}, "sites": [["Ba", "8i", 0, 0, 0.1797], ["H", "8f", 0.25, 0.25, 0.25], ["H", "8g", 0.0578, 0, 0], ["I", "8i", 0, 0, 0.3936]], "relaxed_in": "r²SCAN+rVV10", "starting_structure": "a calculated one from the Alexandria database"}, "ground_state": {"method": "r²SCAN+rVV10", "program": "dft", "energy_above_hull_meV_per_atom": 31, "magnetic_order": "none"}, "notes_on_the_results": {"notes": ["Without the coupling, neither edge is a threefold level that lies clear of the other bands, so no split-off energy is given.", "The remaining notes are on the crystal's structure and ground state.", "The crystal's relaxation began in space group Cm with 8 atoms in the primitive cell, and ended within 0.03 Å of the higher symmetry of space group Fmmm."]}, "run_times": {"this_property": ["r²SCAN single point, 2 runs (8 atoms): 6 s (48 k-points) and 30 s (180 k-points) on 4 vCPUs (Intel Xeon).", "r²SCAN single point with band energies, 3 runs (8 atoms, 48 k-points): from 7 s (bands at 15 k-points) to 22 s (bands at 35 k-points) on 4 vCPUs (Intel Xeon), summing to 46 s.", "r²SCAN+SOC single point with band energies (8 atoms, 48 k-points, with a search for the band edges over many further k-points): 6 s on 16 vCPUs (AMD EPYC).", "Together these used 7.1 vCPU-minutes."]}}